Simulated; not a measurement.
{"formula": "CsAlF4", "space_group": "I4/mcm", "property": "orbital make-up of the electronic states", "method": {"name": "r²SCAN, with Löwdin's projections of the states", "program": "our DFT code", "known_error": "In our tests on 61 crystals, our DFT code and VASP agreed within 0.05 eV on a centre and 1 point on a share nine times in ten, but another choice of orbitals often changes a share by 10 to 60% of itself, and typically moves a centre by 0.1 eV, or by 0.3 for an early metal's d and 0.7 for a metal's p."}, "notes": ["Our DFT code projects the states on free atoms' orbitals, made orthogonal by Löwdin's method, and our own script averages over energy, so counts and shares are approximate.", "A shell's centre is the mean energy of the middle 80% of its filled states, over all its element's atoms, and its marks are the means around their 10% and 90% points. Its count includes its share of the bonds, so a formally empty shell has one too.", "What a shell has below the lowest energy that is counted, as in the 2s bands of N, O and F, is left out, so its count can be short.", "Energies are from the valence-band top, and states are counted down to −12 eV, or −17 for Cs 5p. A shell may have gaps between its marks, so its centre is a mean and needn't be a level. Weight in a distant band can pull a mark far out, and the centre too.", "The shares of the highest filled and the lowest empty state are means over any states that are degenerate with them. Those within 0.3 eV can differ, since a flatter band nearby can outweigh that state.", "The empty d shell of Cs isn't projected on, so the other atoms' shares take in part of that weight.", "These states are calculated without spin–orbit coupling, which would split Cs 5p.", "The remaining notes are on the crystal's structure and ground state.", "A measured crystal that otherwise matches it is reported with a distortion to a lower symmetry, which the calculated one lacks.", "A real form can lie above another if it is made at high pressure or temperature. DFT can also misrank two forms, as r²SCAN puts rutile above anatase, and hcp Co above bcc.", "The gap of a halide in r²SCAN is typically 25 to 35% too narrow, by our tests."], "caution": "Some of these results are doubtful; see the notes after them.", "structure": {"cell": {"a": 11.817, "c": 13.372}, "sites": [["Cs", "4a", 0, 0, 0.25], ["Cs", "16l", 0.1601, 0.6601, 0.1831], ["Al", "4d", 0, 0.5, 0], ["Al", "16k", 0.0756, 0.2083, 0], ["F", "8g", 0, 0.5, 0.1311], ["F", "8h", 0.2839, 0.7839, 0], ["F", "16k", 0.0005, 0.6548, 0], ["F", "16k", 0.0681, 0.8572, 0], ["F", "32m", 0.0773, 0.2098, 0.1314]], "relaxed_in": "r²SCAN", "starting_structure": "a measured one from the Crystallography Open Database"}, "values": {"filled_shells": {"Cs 5p": {"electrons_per_atom": 5.9, "centre_eV": -4.15, "lower_mark_eV": -4.9, "upper_mark_eV": -2.4}, "Al 3p": {"electrons_per_atom": 0.5, "centre_eV": -3.61, "lower_mark_eV": -5.0, "upper_mark_eV": -1.4}, "F 2p": {"electrons_per_atom": 5.7, "centre_eV": -1.74, "lower_mark_eV": -4.4, "upper_mark_eV": -0.3}}, "shares_within_0.3_eV_of_the_valence_band_top_percent": {"F 2p": 97, "the rest": 3}, "shares_within_0.3_eV_of_the_conduction_band_bottom_percent": {"F 2p": 1, "Al 3p": 1, "the rest": 98}, "shares_of_the_highest_filled_state_percent": {"F 2p": 96, "the rest": 4}, "shares_of_the_lowest_empty_state_percent": {"the rest": 99}}, "ground_state": {"method": "r²SCAN", "program": "our DFT code", "energy_above_hull_meV_per_atom": 8, "magnetic_order": "none"}, "notes_on_the_results": {"notes": ["The highest energy at which Cs 5p holds most of the states is −3.73 eV, with no empty range between that and the next filled states.", "The rest of the states lies in shells that aren't named, such as most elements' outer s, or in no orbital, as between the atoms. At the conduction-band bottom it is so large that the named shells are a poor description. Most metals' empty p shells aren't projected on, so their neighbours' counts and shares take in part of that weight.", "The remaining notes are on the crystal's structure and ground state.", "The crystal's relaxation began in space group I-4c2 with 60 atoms in the primitive cell, and ended within 0.03 Å of the higher symmetry of space group I4/mcm.", "The crystal lies 8 meV per atom above another structure of this formula, a measured one (COD 7221224) in space group P-62m."]}, "run_times": {"this_property": ["Our DFT code, r²SCAN single point with density of states (60 atoms, 3×3×3 k-mesh, 7×7×7 k-mesh for the density of states): 2.7 min on 16 vCPUs (Intel Xeon)."]}}